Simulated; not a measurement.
{"formula": "In", "space_group": "I4/mmm", "property": "dilute substitutional solute", "of": {"solute": "Nb"}, "method": {"name": "r²SCAN supercell, relaxed in a fixed cell and corrected for its strain", "program": "dft", "known_error": "In pure non-magnetic metals, plain r²SCAN missed 22 measured heats of solution by 0.13 eV on average and up to 0.5, 32 changes of volume by 0.6 Å³ and up to 3.8, with transition metals' the worst, and 18 bindings with a vacancy by 0.07 eV and up to 0.2, and all three heats at saturation were 0.3 to 0.7 eV too high."}, "notes": ["One atom of Nb took the place of one of In in a supercell of 48 atoms that repeats every 9.3 Å, and the atoms were relaxed in the fixed cell.", "No site between the atoms was calculated. Each relaxation kept its starting symmetry, so a lower form with less would have been missed. Zero-point motion and the entropy of vibrations are left out."], "structure": {"cell": {"a": 3.286, "c": 4.872}, "sites": [["In", "2a", 0, 0, 0]], "relaxed_in": "r²SCAN", "starting_structure": "a measured one from the Crystallography Open Database"}, "values": {"replaces": "In", "heat_of_solution_from_its_element_eV": 1.02, "heat_of_solution_at_saturation_eV": 1.49, "change_of_volume_Å3_per_solute_atom": -21.3, "solute_moment_μB": 1.1, "strongest_binding_with_a_neighbouring_vacancy_eV": null}, "ground_state": {"method": "r²SCAN", "program": "dft", "energy_above_hull_meV_per_atom": 0, "magnetic_order": "none"}, "notes_on_the_results": {"notes": ["With a vacancy of In at 3.37 Å, a check fails. Of the 24 atoms over 5.7 Å away, it moves 21 by more than the 0.5 Å that is allowed. The largest such move is In's 2.07 Å, so the supercell may be too small for it, or the crystal unstable. With the atom put back, the supercell doesn't return to the crystal's state, but stays 0.49 eV above it. So any figure below for the binding energy is only as calculated, and doesn't count as a value.", "Its heat of solution is 1.02 eV, counted from bcc Nb (space group Im-3m). At saturation the heat is 1.49 eV, with a chemical potential, counted from the element at 0 K, of −0.47 eV for Nb, in equilibrium with solid Nb₂In₅ (structure by analogy). That heat depends on how stable solid Nb₂In₅ really is, for which only a predicted structure was used. The higher that is, the less dissolves.", "Relaxing moves the nearest atoms: 12 In by 0.14 Å inwards on average. By the cell's stress and the host's bulk modulus, each atom of Nb would shrink the crystal by 21.3 Å³, or 81% of a mean atom's volume. For the fixed cell's strain, 0.03 eV has been taken off its energy there. For so large a misfit, larger cells changed the heats by up to 0.2 eV in our tests. The Nb has a moment of 1.07 μB. A real solute's may fluctuate or be screened, which this calculation can't show, and its size and heat depend on it. The cell has a net moment of 1.33 μB, along the solute's.", "Its binding energy with a vacancy of In at 3.37 Å is 0.60 eV, so they attract. There the Nb moves 0.07 Å away from the empty site. With other neighbours it is 0.25 eV for In at 3.29 Å. Each is counted from the solute and the vacancy in cells of their own, with every cell corrected for its strain."]}, "run_times": {"this_property": ["Choice of a supercell: 3 s on 16 vCPUs (Intel Xeon).", "r²SCAN single point, 3 runs (1 atom, 6,144 k-points): 31 to 36 s each on 4 vCPUs (AMD EPYC), summing to 1.7 min.", "r²SCAN single point, 10 runs: from 40 s (48 atoms, 18 k-points, spin-polarised) to 7.8 min (47 atoms, 128 k-points, spin-polarised) on 16 vCPUs (AMD EPYC), summing to 28 min.", "r²SCAN relaxation in a fixed cell, 10 runs (18 k-points): from 26 s (47 atoms, 5 steps) to 3.8 min (47 atoms, 21 steps) on 16 vCPUs (AMD EPYC), summing to 15 min.", "Together these used 12 vCPU-hours.", "Its runs, timed or not, include those on the perfect crystal, but not any shared ones behind its elements' energies and its competing phases."]}}